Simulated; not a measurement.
{"formula": "NaGaCl2F2", "space_group": "Cmcm", "property": "band gap", "method": {"name": "HSE06, without phonons or spin–orbit coupling, but for the values that name the coupling", "program": "dft"}, "values": {"band_gap_eV": 5.66, "gap_type": "direct", "valence_top_at": "Γ", "conduction_bottom_at": "Γ", "least_direct_gap_eV": 5.66, "band_gap_with_spin_orbit_eV": 5.66}, "structure": {"cell": {"a": 9.17, "b": 7.198, "c": 7.177}, "sites": [["Na", "4c", 0, 0.1098, 0.25], ["Ga", "4c", 0, 0.6504, 0.25], ["Cl", "8g", 0.1904, 0.4739, 0.25], ["F", "8f", 0, 0.1845, 0.5623]], "relaxed_in": "r²SCAN", "starting_structure": "a calculated one, made by putting other elements into a structure from the Materials Project or the Crystallography Open Database and relaxing it with the learned potential PET-OMat"}, "ground_state": {"method": "r²SCAN", "program": "dft", "energy_above_hull_meV_per_atom": 41, "band_gap_eV": 4.75, "magnetic_order": "none"}, "notes_on_the_results": {"notes": ["Spin–orbit coupling doesn't change the gap in r²SCAN on this structure, and so is taken not to change HSE06's."], "on_the_method": {"known_error": "In our tests on ten ionic halides to which it gave 4 to 6 eV, HSE06 was 1.1 to 2.6 eV narrower than the measured band gap."}}, "run_times": {"this_property": ["HSE06 single point (12 atoms, 36 k-points): 14 s on 16 vCPUs (Intel Xeon).", "r²SCAN+SOC single point with band energies (12 atoms, 48 k-points, with a search for the band edges over many further k-points): 17 s on 16 vCPUs (Intel Xeon).", "Together these used 8.3 vCPU-minutes.", "Of these, the runs added for a study of the band edges with spin–orbit coupling (methods run: r²SCAN+SOC) used 4.5 vCPU-minutes.", "A calculation may also rest on runs that weren't added for it."]}}